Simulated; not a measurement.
{"formula": "Ti4Ni2Pd3", "space_group": "C2/m", "property": "orbital make-up of the electronic states", "method": {"name": "r²SCAN, with Löwdin's projections of the states", "program": "our DFT code", "known_error": "In our tests on 61 crystals, our DFT code and VASP agreed within 0.05 eV on a centre and 1 point on a share nine times in ten, but another choice of orbitals often changes a share by 10 to 60% of itself, and typically moves a centre by 0.1 eV, or by 0.3 for an early metal's d and 0.7 for a metal's p."}, "notes": ["Our DFT code projects the states on free atoms' orbitals, made orthogonal by Löwdin's method, and our own script averages over energy, so counts and shares are approximate.", "A shell's centre is the mean energy of the middle 80% of its filled states, over all its element's atoms, and its marks are the means around their 10% and 90% points. Its count includes its share of the bonds, so a formally empty shell has one too.", "Energies are from the Fermi level, and states are counted down to −12 eV, or −17 for Ti 3d. A shell may have gaps between its marks, so its centre is a mean and needn't be a level. Weight in a distant band can pull a mark far out, and the centre too.", "Densities of states are of both spins, and are converged to about 5%, except beside narrow peaks and in dips. Those at the Fermi level are averaged over about 0.1 eV, so beside a steep edge they take in its tail.", "The rest of the states lies in shells that aren't named, such as most elements' outer s, or in no orbital, as between the atoms. Most metals' empty p shells aren't projected on, so their neighbours' counts and shares take in part of that weight.", "The remaining notes are on the crystal's structure and ground state.", "r²SCAN can give a metal moments that are too large, or that the real one lacks, and can choose the wrong order."], "caution": "The crystal's structure or ground state is in some doubt; see the notes after the results.", "values": {"filled_shells": {"Ti 3d": {"electrons_per_atom": 2.9, "centre_eV": -1.97, "lower_mark_eV": -4.6, "upper_mark_eV": -0.2}, "Ni 3d": {"electrons_per_atom": 8.8, "centre_eV": -2.04, "lower_mark_eV": -3.4, "upper_mark_eV": -1.1}, "Pd 4d": {"electrons_per_atom": 9.2, "centre_eV": -3.9, "lower_mark_eV": -5.0, "upper_mark_eV": -2.0}}, "states_at_the_fermi_level_per_eV_per_atom": 0.89, "mean_states_per_eV_per_atom_in_ranges_from_the_fermi_level": {"−1.5 to 0 eV": 0.84, "−0.3 to 0 eV": 0.88, "0 to 0.3 eV": 0.81, "0 to 1.5 eV": 1.01}, "shares_at_the_fermi_level_percent": {"Ti 3d": 63, "Ni 3d": 13, "Pd 4d": 8, "the rest": 15}, "states_at_the_fermi_level_per_eV_per_atom_of_its_element": {"Ti 3d": 1.27, "Ni 3d": 0.52, "Pd 4d": 0.23}}, "structure": {"cell": {"a": 8.591, "b": 3.754, "c": 8.32, "beta": 104.58}, "sites": [["Ti", "4i", 0.0244, 0, 0.333], ["Ti", "4i", 0.3301, 0, 0.114], ["Ni", "4i", 0.3337, 0, 0.7882], ["Pd", "2a", 0, 0, 0], ["Pd", "4i", 0.3367, 0, 0.4365]], "relaxed_in": "r²SCAN", "starting_structure": "a calculated one from the Alexandria database"}, "ground_state": {"method": "r²SCAN", "program": "our DFT code", "energy_above_hull_meV_per_atom": 81, "magnetic_order": "ferromagnetic", "kind_of_order_is_decided_in_this_method": false}, "notes_on_the_results": {"notes": ["Within 1.5 eV of the Fermi level the density of states, per eV and atom and averaged over about 0.1 eV, is highest (1.36) at the lower end of that range. Within 1.5 eV of the Fermi level it is lowest (0.71) at −1.25 eV.", "The remaining notes are on the crystal's structure and ground state.", "The magnetic order is undecided, since the lowest states are too close to rank with confidence."]}, "run_times": {"this_property": ["Our DFT code, r²SCAN single point with density of states (9 atoms, 500 k-points, 2,888-point k-mesh for the density of states, spin-polarised): 2.4 min on 16 vCPUs (AMD EPYC)."]}}